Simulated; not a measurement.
{"formula": "Sr2AmVO6", "space_group": "Fm-3m", "property": "band gap", "method": {"name": "HSE06, without phonons or spin–orbit coupling", "program": "Our DFT code, with its own PAW data", "known_error": "We have no test on such magnets, and in our tests on four magnetic dioxides of actinides HSE06 missed the measured gap by 0.3 eV on average."}, "notes": ["With americium this gap may depend on the code: in our one test, of its diiodide, VASP's was 0.4 eV narrower than our DFT code's.", "HSE06 can hold up moments and open a false gap in a compound that is really a metal, as many with one d electron or a mixed valence are.", "HSE06 with spin–orbit coupling isn't set up here for magnets.", "Spin–orbit coupling, which is left out, splits a partly filled f shell, and may change this gap markedly.", "The remaining notes are on the crystal's structure and ground state.", "Nearly all the compounds of Am from which the hull is built are copies of like elements' compounds, so a missing competing phase is likelier than usual.", "A partly filled 5f shell has several states in r²SCAN, and a calculation can end in one that is up to 0.1 eV per atom above the lowest, with another gap and another ranking of the magnetic orders. In our tests against measurement, r²SCAN bound trivalent americium too weakly, by about 0.8 eV for each Am atom, and tetravalent by 0.4. So it can make americium divalent where it really isn't.", "The ground state's moments on americium are the spins alone, without the orbital moments that spin–orbit coupling brings. In trivalent americium, the usual kind, the orbital moment cancels the spin, so americium may really have no moment.", "r²SCAN puts the filled 5f levels of americium too high and the empty ones too low, which can close a gap, and then makes its magnetic order unreliable.", "Without a U, r²SCAN can turn an insulating oxide or halide with moments into a metal.", "r²SCAN can give a metal moments that are too large, or that the real one lacks, and can choose the wrong order."], "caution": "The crystal's structure or ground state is in some doubt; see the notes after the results.", "values": {"band_gap_eV": 1.26, "gap_type": null, "least_direct_gap_eV": null, "band_gap_with_spin_orbit_eV": null}, "structure": {"cell": {"a": 8.197}, "sites": [["Sr", "8c", 0.25, 0.25, 0.25], ["Am", "4a", 0, 0, 0], ["V", "4b", 0.5, 0.5, 0.5], ["O", "24e", 0.2687, 0, 0]], "relaxed_in": "r²SCAN", "starting_structure": "a guess, made by putting other elements into another crystal's structure, with its cell estimated from like compounds, by learned potentials and a fit to DFT's volumes"}, "ground_state": {"method": "r²SCAN", "program": "our DFT code", "energy_above_hull_meV_per_atom": 175, "band_gap_eV": 0.0, "band_gap_with_spin_orbit_eV": 0.0, "magnetic_order": "ferromagnetic"}, "notes_on_the_results": {"notes": ["By itself the majority spin has a gap of 1.26 eV, and the minority spin one of 4.16.", "The band edges were sought over the whole zone, but the least direct gap wasn't.", "HSE06's state is the lowest that our DFT code found in a search among other orbitals, spin states and valences, in the ground state's cell and magnetic order.", "It lies 34 meV per atom below the state that HSE06 reaches without a search, which has no gap.", "Its electrons have less symmetry than the structure, which wasn't relaxed in that state.", "A distortion would probably widen the gap.", "The search can miss a lower state, and doesn't try orders of the charges or orbitals that need a larger cell.", "The gap is from a k-mesh of 125 points, and changes by under 1% on one of 343.", "The structure was relaxed as a metal's, since r²SCAN leaves it no gap.", "The remaining notes are on the crystal's structure and ground state.", "A distortion to a lower symmetry strains the crystal by up to 1.1% and shifts atoms by up to 0.01 Å, which is averaged out in the structure that is given."]}, "run_times": {"this_property": ["Our DFT code, HSE06 single point (10 atoms, 5×5×5 k-mesh, spin-polarised): 49 s on 16 vCPUs (Intel Xeon).", "Our DFT code, HSE06 search for a lower state of the electrons (10 atoms, 5×5×5 k-mesh, spin-polarised): 27 min on 16 vCPUs (Intel Xeon).", "Our DFT code, HSE06 single point with a search for the band edges (10 atoms, 5×5×5 k-mesh, spin-polarised): 30 s on 16 vCPUs (Intel Xeon).", "Our DFT code, HSE06 single point with a search for the band edges, on a denser k-mesh (10 atoms, 7×7×7 k-mesh, spin-polarised): 73 s on 16 vCPUs (Intel Xeon).", "Together these used 7.9 vCPU-hours."]}}